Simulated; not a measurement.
{"formula": "ZrTi3Rh2", "space_group": "P4mm", "property": "relaxed structure and formation energy", "method": {"name": "r²SCAN", "program": "dft", "known_error": "On alloys and other crystals with few anions or none in our tests, it missed measured formation enthalpies by 0.05 eV per atom and volumes by 1.5% on average. Its competing phases and elements may have used any of our builds. Put on one zero, their energies agreed within 0.13 meV per atom in nine of ten, but about one magnetic run in fifty ended in another state."}, "notes": ["A learned potential took the relaxation's first steps, and DFT finished it. No distortion of lower symmetry was looked for, except any that an order of spins or orbitals brings, so the crystal may be unstable against one.", "The hull is built from a list of measured and predicted phases of these elements, in the same method. Most of those were relaxed by a learned potential and then loosely by DFT, which in a few left the potential's cell as it was.", "In our tests the cohesive energies of 22 transition metals missed by 0.4 eV per atom on average, and a compound carries its elements' errors in proportion.", "The states at the Fermi level are averaged over about 0.1 eV.", "A label such as Ti1 counts that element's sites, in the structure's order.", "The formation energy is relative to ω-Zr (lower in r²SCAN than its usual form), ω-Ti (lower in r²SCAN than its usual form) and fcc Rh.", "Our list of phases has no other structure of this formula, so none was compared."], "structure": {"cell": {"a": 3.097, "c": 10.151}, "sites": [["Zr", "1a", 0, 0, 0], ["Ti", "1a", 0, 0, 0.3289], ["Ti", "1b", 0.5, 0.5, 0.4984], ["Ti", "1b", 0.5, 0.5, 0.8061], ["Rh", "1a", 0, 0, 0.6521], ["Rh", "1b", 0.5, 0.5, 0.1811]], "relaxed_in": "r²SCAN", "before_relaxation": {"source": "a calculated one from the Open Quantum Materials Database", "space_group": "P4mm", "cell": {"a": 3.107, "c": 10.127}, "sites": [["Zr", "1a", 0, 0, 0], ["Ti", "1a", 0, 0, 0.3312], ["Ti", "1b", 0.5, 0.5, 0.4979], ["Ti", "1b", 0.5, 0.5, 0.8068], ["Rh", "1a", 0, 0, 0.6522], ["Rh", "1b", 0.5, 0.5, 0.1835]]}}, "values": {"formation_energy_eV_per_atom": -0.618, "energy_above_hull_meV_per_atom": 49, "cohesive_energy_eV_per_atom": 5.72, "band_gap_eV": 0.0, "states_at_fermi_level_per_eV_per_atom": 0.51, "unenhanced_sommerfeld_coefficient_mJ_per_K2_per_mol_of_atoms": 1.21, "density_g_per_cm3": 7.51, "volume_Å3_per_atom": 16.23, "magnetic_order": "none", "dimensions_of_bonding": 3, "is_polar": true, "nearest_neighbours_Å": {"Ti–Rh": 2.65, "Zr–Rh": 2.86}, "neighbours": {"Zr": "4 Rh at 2.86 Å, 5 Ti (4 at 2.94 and 1 at 3.34 Å) and 4 Zr at 3.10 Å", "Ti1": "5 Rh (4 at 2.65 and 1 at 3.28 Å), 8 Ti (4 at 2.78 and 4 at 3.10 Å) and 1 Zr at 3.34 Å", "Ti2": "5 Rh (4 at 2.69 and 1 at 3.22 Å) and 9 Ti (4 at 2.78, 4 at 3.10 and 1 at 3.12 Å)", "Ti3": "4 Rh at 2.69 Å, 4 Zr at 2.94 Å and 5 Ti (4 at 3.10 and 1 at 3.12 Å)", "Rh1": "9 Ti (8 at 2.69 and 1 at 3.28 Å) and 4 Rh at 3.10 Å", "Rh2": "5 Ti (4 at 2.65 and 1 at 3.22 Å), 4 Zr at 2.86 Å and 4 Rh at 3.10 Å"}, "lowest_mixture_of_other_formulas": [{"formula": "Ti2Rh", "space_group": "I4/mmm", "share_of_atoms": 0.5, "formation_energy_eV_per_atom": -0.667, "structure_is_from": "the Materials Project"}, {"formula": "ZrTiRh", "space_group": "Imma", "share_of_atoms": 0.5, "formation_energy_eV_per_atom": -0.668, "structure_is_from": "Alexandria"}], "energy_above_that_mixture_meV_per_atom": 49}, "notes_on_the_results": {"notes": ["No lower state came from starting with parallel or opposed spins."]}, "run_times": {"relaxation_and_ground_state": ["The learned potential PET-MAD, first guess at the structure, which DFT may not use (6 atoms): 14 s on 4 vCPUs (AMD EPYC).", "r²SCAN single point, 11 runs: from 11 s (6 atoms, 324 k-points, light settings) to 2.1 min (12 atoms, 192 k-points, spin-polarised, light settings) on 4 vCPUs (Intel Xeon), summing to 8.3 min.", "r²SCAN single point (12 atoms, 192 k-points, spin-polarised, light settings): 39 s on 16 vCPUs (Intel Xeon).", "r²SCAN relaxation (6 atoms, 392 k-points, 5 steps): 33 s on 4 vCPUs (Intel Xeon).", "r²SCAN relaxation (6 atoms, 864 k-points, 4 steps): 12 s on 16 vCPUs (Intel Xeon).", "r²SCAN single point with band energies (6 atoms, 486 k-points, bands at 207 k-points): 54 s on 4 vCPUs (Intel Xeon).", "Together these used 54 vCPU-minutes."]}}